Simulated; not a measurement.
{"formula": "BaAg2", "space_group": "P6/mmm", "property": "vacancy", "of": {"defect": "Ba vacancy", "charge": 0}, "method": {"name": "r²SCAN supercell, relaxed in a fixed cell", "program": "dft", "known_error": "In 25 pure metals the vacancy's energy was 0.3 eV from the measured one on average and up to 1.1 eV off; no alloy or metallic compound was checked, and of magnetic compounds only two oxides, whose O vacancies were 0.3 and 0.9 eV too high."}, "notes": ["It is in a supercell of 48 atoms that repeats every 9.7 Å.", "In the compound the chemical potential of Ba is at most its element's, and wherever it is lower, the vacancy costs less by as much."], "caution": "The crystal's structure or ground state is in some doubt; see the notes after the results.", "values": {"formation_energy_with_its_atom_put_in_its_element_eV": 2.76, "the_same_with_no_atom_moved_eV": 2.79, "element_as": "bcc Ba (space group Im-3m)", "change_of_net_moment_muB": 0.0}, "structure": {"cell": {"a": 4.859, "c": 4.363}, "sites": [["Ba", "1a", 0, 0, 0], ["Ag", "2d", "1/3", "2/3", 0.5]], "relaxed_in": "r²SCAN", "starting_structure": "a measured one from the Crystallography Open Database"}, "ground_state": {"method": "r²SCAN", "program": "dft", "energy_above_hull_meV_per_atom": 0, "magnetic_order": "none"}, "notes_on_the_results": {"notes": ["Relaxing moves the nearest atoms: 12 Ag by 0.02 Å inwards.", "A learned potential (PET-OMat) gave DFT its first guess. It also pushed the atoms around this vacancy to look for other minima, and the lowest that it reached in that way led DFT to a higher form. Also relaxed: the same site from a pushed guess, 0.15 eV higher (its largest move is Ag's 2.43 Å and its shortest new contact is Ag–Ag at 2.83 Å). That comparison is only on the relaxation's coarser k-points.", "The remaining notes are on the crystal's structure and ground state.", "The crystal's relaxation moved far from the starting structure.", "Its volume ends 6% larger than in the measured structure from which it began, which is beyond the usual error.", "The crystal's relaxation began in space group Imma with 6 atoms in the primitive cell, and ended within 0.03 Å of the higher symmetry of space group P6/mmm."]}, "run_times": {"this_property": ["The learned potential PET-OMat, relaxations of a supercell with a vacancy (47 atoms, 1 defect position): 27 s on 16 vCPUs (AMD EPYC).", "r²SCAN relaxation in a fixed cell, 3 runs (18 k-points): from 32 s (47 atoms, 4 steps) to 58 s (47 atoms, 3 steps) on 16 vCPUs (Intel Xeon), summing to 2.3 min.", "r²SCAN single point, 6 runs (47 atoms): from 26 s (18 k-points) to 1.9 min (18 k-points, spin-polarised) on 16 vCPUs, summing to 6.4 min.", "r²SCAN single point, 2 runs (3 atoms): 8 s (288 k-points) and 21 s (2,304 k-points) on 4 vCPUs (Intel Xeon).", "Together these used 2.5 vCPU-hours.", "Its runs, timed or not, include those on the perfect crystal, but not any shared ones behind its element's energy."]}}